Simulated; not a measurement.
{"fragment": "AlCl2", "formula": "AlCl2", "face": "Ni(111)", "about": "Part of a network of reactions for the thermal atomic layer deposition of Ni on itself. The slab was cut from the crystal at rev-vdW-DF2's lattice (a = 3.497 Å), and is 6.1 Å thick, with its lowest 50% of atoms held. It's a magnet in rev-vdW-DF2, with up to 0.7 μB on an atom, and the learned potentials that proposed its structures take no spin. In rev-vdW-DF2's tests of this slab with Cl, CO and an adatom, a finer k-mesh than the energies' moved an energy of adsorption by up to 0.01 eV (0.8%), a wider cell (where the site was the same) by 0.007 eV (0.4%), and more held layers by 0.01 eV (0.6%), where the percentages are of those energies' mean size. r²SCAN+rVV10 makes the clean slab a stronger magnet than rev-vdW-DF2 does (0.81 μB an atom against 0.65), and can stand apart on it: counted from CH₄ and H₂, it puts a C atom 0.48 eV higher, against at most 0.13 on the pure metals without spin.", "method": "Plane-wave PAW DFT. rev-vdW-DF2 made the structures and vibrations, from starts that learned potentials proposed, and r²SCAN+rVV10, optB88-vdW and RPBE are single points on those structures. optB88-vdW is close kin to rev-vdW-DF2, so their agreement shows little, and RPBE has no dispersion, so it binds large fragments too weakly. A star marks what is adsorbed. Each fragment is alone in its cell on a clean face, where a film that grows is crowded and rough. Energies are electronic, with no zero-point energy unless they say so. The slab is Ni64, with its lowest 32 atoms held, in a cell of 0.85 nm² by 22.5 Å, with a dipole correction. Its k-mesh is 2×2 shifted for structures and 3×3 shifted for energies, which are extrapolated from a Gaussian smearing of 0.2 eV. Each energy had a search for lower electronic states. rev-vdW-DF2's also tested for a magnet, and the other methods have spin only where it found one. Free molecules and solids were relaxed in rev-vdW-DF2 too, in cells and meshes of their own, and each method has one cutoff for them and the slab. Atoms count as bonded within 1.22 times the sum of their covalent radii plus 0.1 Å, and hollows of different stacking aren't told apart. Wavenumbers are with the slab held still, so by the reduced mass the stretch of a bond to one of its atoms is too low, by up to about half where that atom is much the lighter.", "search": "The learned potential PET-MAD relaxed 112 starts, which were made by docking it at random sites. It then tried 64 changes to the lowest. Another learned potential relaxed 144 more starts. DFT relaxed 4 of the proposed structures.", "known_errors": ["Against 9 binding energies of H, O and small molecules on Ru, Rh and Ir, derived from measurements, the mean absolute error was 0.33 eV (29% of the mean size) in rev-vdW-DF2, 0.49 (43%) in r²SCAN+rVV10, 0.33 (29%) in optB88-vdW and 0.29 (25%) in RPBE. In rev-vdW-DF2, all of them were too strong. RPBE's error is mostly that of NH₃ and two alkanes, which it binds too weakly or not at all. In rev-vdW-DF2, 7 differences between them of over 0.2 eV (0.61 on average) were 25% off, and 100% had the right sign. So rev-vdW-DF2 missed our pass mark (0.2 eV and 25%, with differences under 50% off and 85% right in sign). Trends between faces are barely tested. No measured case had a halogen, a precursor or a large ligand, or was on Mo or a compound.", "In all 26 whole reactions that were checked against tabulated enthalpies (of metal halides, carbonyls and RuO₄), all four methods put the way from the gaseous precursor to the film too far uphill, by a mean 1.6 to 1.9 eV a molecule (47% to 57% of the mean size). Their spread doesn't show this error, and how it's shared among the steps is unknown.", "A random 75 early fragments were searched again, about three times as hard and from another seed. In rev-vdW-DF2 that found a state over 0.1 eV lower (3% of a mean formation energy) in 6 of them, by at most 0.8 eV. The larger ones among them had had about 50 to 65 starts on PET-MAD, where later ones have 112."], "first_starts_that_became_something_else_on_PET-MAD": {"AlCl* + Cl*": 37, "Al* + 2 Cl*": 7}, "formation_energy_eV": {"reaction": "Al(solid) + 2 HCl(g) → AlCl2* + H2(g)", "rev-vdW-DF2": -3.69, "r²SCAN+rVV10": -3.91, "optB88-vdW": -3.92, "RPBE": -2.89, "range": "1.03 eV, 29% of their mean size (0.23 eV without RPBE)", "signs": "agree"}, "in_rev-vdW-DF2": {"bonded": "Al to 4 Ni; Cl to 1 Ni", "bonds_to_the_slab_Å": {"Al1–Ni(s)": [2.36, 2.36, 2.77, 2.91], "Cl3–Ni(s)": [2.35]}, "own_bonds_Å": {"Al1–Cl2": 2.11, "Al1–Cl3": 2.26}, "bader_charge_e": 0.55, "bader_charges_e": {"Al1": 2.02, "Cl2": -0.79, "Cl3": -0.68}, "work_function_eV": {"clean": 5.33, "with_it": 5.74}, "d_band_centre_of_the_bonded_atoms_when_clean_eV": -1.46, "moment_of_the_cell_μB": {"clean": 41.45, "with_it": 40.77}, "largest_move_of_a_slab_atom_Å": 0.15, "wavenumbers_cm-1": "30 35 55 67 141 154 209 347 537", "structure_Å": "Al1 0.00 0.00 1.96; Cl2 -1.02 -0.57 3.71; Cl3 1.91 1.07 2.50; Ni(s) 0.73 -1.04 -0.03; Ni(s) -0.53 1.15 -0.04; Ni(s) 1.97 1.13 0.14; Ni(s) -1.72 -1.00 0.04"}, "doubts": ["Some of these results are doubtful; see the notes after them."], "notes_on_the_results": {"doubts": ["In DFT 1 of its 4 starts didn't stay whole, and the lowest of those became AlCl* + Cl*, so this minimum may be a high and short-lived one, whose energy is no guide to how strongly the face binds it."]}, "run_times": ["a search for a fragment's poses with the learned potential PET-MAD (67 atoms): 340 s on 16 vCPUs (Intel Xeon).", "relaxations with a learned potential, and not DFT (67 atoms): 14 s on one shared H100.", "rev-vdW-DF2 relaxation of a slab, 5 runs (64 to 67 atoms): 78 to 483 s each on 16 vCPUs (AMD EPYC, Intel Xeon).", "rev-vdW-DF2 single point on a slab, with a search for lower electronic states, 3 runs (64 to 67 atoms): 145 to 233 s each on 16 vCPUs (AMD EPYC, Intel Xeon).", "r²SCAN+rVV10 single point on a slab, with a search for lower electronic states, 2 runs (64 to 67 atoms): 550 to 973 s each on 16 vCPUs (Intel Xeon).", "optB88-vdW single point on a slab, with a search for lower electronic states, 2 runs (64 to 67 atoms): 128 to 158 s each on 16 vCPUs (AMD EPYC).", "RPBE single point on a slab, with a search for lower electronic states, 2 runs (64 to 67 atoms): 316 to 1,196 s each on 16 vCPUs (Intel Xeon).", "rev-vdW-DF2 force constants of an adsorbate by finite differences in the DFT code (67 atoms): 360 s on 16 vCPUs (AMD EPYC)."]}